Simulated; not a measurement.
{"formula": "FeNiCu", "space_group": "P4/nmm", "property": "altermagnetism and spin splitting", "method": {"name": "r²SCAN", "program": "dft", "known_error": "Its classing of a given order agreed with a second analysis for all 137 antiferromagnets in our tests, so it is as sure as the calculated order and structure."}, "notes": ["These values belong to the calculated collinear order, which may well not be the real one, and another order would have others.", "In the calculated order, spins are parallel out to 5.59 Å, and opposed in all of the Ni–Ni pairs at 5.64 Å and in none of the Fe–Fe pairs at 5.64 Å. The real crystal's pattern can be another.", "The remaining notes are on the crystal's structure and ground state.", "r²SCAN puts the magnetic metals Cr, Fe and Co too low in energy beside many of their compounds, so one that has been made can seem unstable, most of all where that element is among its competing phases.", "r²SCAN can give a metal moments that are too large, or that the real one lacks, and can choose the wrong order."], "caution": "The crystal's structure or ground state is in some doubt; see the notes after the results.", "values": {"is_altermagnet": false, "largest_spin_moment_within_a_sphere_μB": 2.91}, "structure": {"origin_choice": 2, "cell": {"a": 2.499, "c": 10.815}, "sites": [["Fe", "2c", 0.25, 0.25, 0.0895], ["Ni", "2c", 0.25, 0.25, 0.7478], ["Cu", "2c", 0.25, 0.25, 0.4165]], "relaxed_in": "r²SCAN", "starting_structure": "a calculated one from the Alexandria database"}, "ground_state": {"method": "r²SCAN", "program": "dft", "energy_above_hull_meV_per_atom": 74, "magnetic_order": "antiferromagnetic", "kind_of_order_is_decided_in_this_method": false}, "notes_on_the_results": {"notes": ["It isn't an altermagnet, since a translation takes one spin's atoms to the other's, which makes the two spins' bands the same at every k-point. None of the orders that were searched is one.", "The remaining notes are on the crystal's structure and ground state.", "The magnetic order is undecided, since the lowest states are too close to rank with confidence."]}}